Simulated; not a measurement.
{"formula": "C4H12BKO12Sr", "space_group": "P1", "property": "second-order optical susceptibility", "method": {"name": "r²SCAN perturbation theory to third order, for the electrons at low frequency with the ions held, on the structure from r²SCAN+rVV10", "program": "The DFT code, with our own scripts for the figures over directions", "known_error": "In our tests on 17 crystals with gaps over 1.5 eV in r²SCAN, a main entry was typically 15% from the one measured with infrared light and at worst 3 times it, in NaNO₂, and small entries were far rougher."}, "notes": ["The response has local fields but no excitons, and keeps r²SCAN's own gap, which is about 4.9 eV on its k-mesh, though a mesh can miss the band edges.", "d is half of χ⁽²⁾, in Voigt's notation with x along a and y in the plane of a and b. Symmetry, and Kleinman's at low frequency, gives the entries that aren't listed, and all change sign in the inverted crystal.", "A powder's d is Kurtz and Perry's root mean square over orientations, which ignores phase matching. The largest d is a size, without its sign.", "Miller's ratio is the powder's d over the cube of the mean linear susceptibility.", "The groups that contain hydrogen are held in one orientation here. In a real crystal such groups often turn or are disordered, which can average their share of the effect away.", "The remaining notes are on the crystal's structure and ground state.", "The gap in r²SCAN+rVV10 is typically 20 to 30% too narrow, by our tests."], "values": {"powder_d_pm_per_V": 0.51, "largest_d_with_pump_and_harmonic_polarised_alike_pm_per_V": 0.97, "light_polarised_for_that_d": "at θ = 48° from z and φ = 146° from x", "d_pm_per_V": {"d31": 0.43, "d14": -0.36, "d32": 0.29, "d22": -0.27, "d13": -0.18, "d23": 0.12, "d12": 0.1, "d33": 0.07, "d16": -0.03, "d11": 0.01}, "refractive_indices_for_light_polarised": {"at θ = 88° from z and φ = 56° from x": 1.508, "at θ = 87° from z and φ = 147° from x": 1.572, "at θ = 4° from z and φ = −73° from x": 1.593}, "miller_ratio_pm_per_V": 0.175}, "structure": {"cell": {"a": 6.381, "b": 6.748, "c": 7.044, "alpha": 83.58, "beta": 73.29, "gamma": 75.94}, "sites": [["K", "1a", -0.0043, 0.0019, -0.0025], ["Sr", "1a", 0.3028, 0.4438, 0.1847], ["H", "1a", 0.0132, 0.7061, 0.723], ["H", "1a", 0.1225, 0.8542, 0.4184], ["H", "1a", 0.2246, 0.1017, 0.549], ["H", "1a", 0.3685, 0.89, 0.5892], ["H", "1a", 0.4797, 0.0238, 0.0085], ["H", "1a", 0.5181, 0.8896, 0.1905], ["H", "1a", 0.5756, 0.2024, 0.6861], ["H", "1a", 0.6183, 0.6329, 0.3975], ["H", "1a", 0.7045, 0.0041, 0.5832], ["H", "1a", 0.8285, 0.3869, 0.6942], ["H", "1a", 0.8387, 0.2712, 0.38], ["H", "1a", 0.9215, 0.7571, 0.4285], ["B", "1a", 0.8024, 0.483, 0.1463], ["C", "1a", 0.2039, 0.4005, 0.7325], ["C", "1a", 0.6, 0.6684, 0.7767], ["C", "1a", 0.7867, 0.4923, 0.8132], ["C", "1a", 0.9961, 0.5669, 0.8162], ["O", "1a", 0.0595, 0.7856, 0.3379], ["O", "1a", 0.2167, 0.9588, 0.5815], ["O", "1a", 0.2436, 0.3643, 0.5529], ["O", "1a", 0.3172, 0.3051, 0.848], ["O", "1a", 0.4233, 0.7201, 0.9099], ["O", "1a", 0.5025, 0.0314, 0.1371], ["O", "1a", 0.6008, 0.6102, 0.2695], ["O", "1a", 0.6402, 0.7533, 0.602], ["O", "1a", 0.7252, 0.1364, 0.6064], ["O", "1a", 0.7283, 0.3906, 0.9996], ["O", "1a", 0.9269, 0.3315, 0.2596], ["O", "1a", 0.9632, 0.6026, 0.0165]], "relaxed_in": "r²SCAN+rVV10", "starting_structure": "a measured one from the Crystallography Open Database"}, "ground_state": {"method": "r²SCAN+rVV10", "program": "dft", "energy_above_hull_meV_per_atom": 69, "magnetic_order": "none"}, "run_times": {"this_property": ["r²SCAN DFPT Raman tensors and χ⁽²⁾ with their ground state (31 atoms, 3×3×3 k-mesh, further k-points of its own for the field's response): 55 s on 16 vCPUs (AMD EPYC)."]}}